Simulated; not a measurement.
{"material": "amorphous SiO₂/largely crystalline HfO₂ with an oxide layer of Tl, at 10.9×10¹⁴ cations/cm²", "family": "thinner and thicker dipole layers between amorphous silica and largely crystalline hafnia", "design": {"dopant": "Tl", "codopant": null, "share": 50, "cations": 12}, "added_cations_1e14_per_cm2": {"Tl": 10.88}, "method": "Learned potentials made this structure. NEP89 quenched the two films, and PET-MAD relaxed them, and then, with every mass set to 25 u, melted the middle of the stack at 5000 K, held it at 3200 K for 4.5 ps, cooled it to 1400 K in 9 ps and then to 100 K, and relaxed it. r²SCAN at 500 eV (PAW, Γ point, dipole correction) then relaxed it for up to 12 steps, towards 0.12 eV/Å. Atoms tagged 0 stayed where the potentials put them, and those tagged 2 moved as one body. The undoped stacks' and crystalline oxides' values were calculated beforehand in the DFT code, with the same PAW files. A threshold shift is the vacuum step of a blank, which is the same stack with a layer of HfO₂, less this stack's. The blank's layer has as many cations as this one. What HSE06 adds to the blank is taken from a blank with eight. No cell was tested for whether bonds still join the silica to the hafnia.", "check_against_measurements": "At this dose the method failed its check. With La, Al and Y, mean shifts from the blank were 0.37 V off, where predicting no shift gives 0.29, though the three came out in the measured order. From the stack with no layer, which wasn't the check's zero, they were 0.20 V off. The measured values were interpolated or scaled from other doses, and the other elements and quantities are unchecked at this one. No measured shift was compared for Tl.", "limits": "There is no silicon channel, gate metal or fixed charge, and the layer was put at the interface by hand. The potentials have no explicit long-range electrostatics. PET-MAD's energies favour large dipoles more than r²SCAN's do, so it probably exaggerates differences between layers. The slab's free faces can set its gap. The melt's height is fixed by an assumed volume for each oxide, which the added thickness mostly repeats.", "note": "This is one small glass. Its step scatters from glass to glass by 0.6 to 1.2 V, depending on the layer, so only the mean of many is a prediction. A state's shares are as the DFT code divides it among the atoms, and another division would give other shares.", "zero_of_the_shifts": "The blank only adds HfO₂ to HfO₂, which should shift nothing, yet its vacuum step lies 0.41 ± 0.05 V from that of the stack with no layer, for an unknown cause. So the zero of these shifts is unsure by about that much, and those from the blank were mostly more negative than the measured ones.", "threshold_shift_of_all_cells_V": {"mean": -1.462, "standard_error": 0.076, "cells": 119, "mean_from_the_stack_with_no_layer": -1.042}, "r2SCAN": {"vacuum_step_hafnia_less_silica_eV": -1.755, "slab_gap_eV": 2.766, "highest_filled_state_shares": {"O": 0.61, "Si": 0.02, "Hf": 0.02, "Tl": 0.36}, "lowest_empty_state_shares": {"O": 0.27, "Si": 0.01, "Hf": 0.02, "Tl": 0.71}, "threshold_shift_V": -0.115, "largest_force_left_eV_per_angstrom": 0.421, "dopants": {"Tl": {"effective_coordination_number": 2.65, "oxygen_bond_angstrom": 2.541, "share_of_its_oxygens_on_Si": 0.68, "share_of_its_oxygens_on_Hf": 0.37}}, "Si_O_Si_bridges": 43, "oxygens_on_one_Si": 10, "O_O_bonds": 0}, "structure_from_the_learned_potentials": {"cell_angstrom": [10.5, 10.5, 30.0], "elements": "O Si Si O Si Si O O O O O O O O Si Si O Si O O Si O Si O O O O O O O O O Si Si Si Si O Si O O O O O O O O O Si Si Si O O Si O Si Si Si O O Si O Si O O O O O O O O Si O O O O Hf O Hf Hf O O Hf O O Hf O O O O O O O O O Hf O O O O Hf Hf O Hf Hf Hf O O Hf O Hf O O Hf Hf Hf O Hf O Hf Hf O Hf O O O O O O O O O O O O Hf O O Hf O O Hf Hf O O O Tl Tl Tl O Tl O O Tl Tl Tl Tl O Tl Tl Tl Tl O", "tags": "001111010100100111101010100001111000001110011111100001000101111000001001212112212111211222221112121212211222212222211212111111122121111222211212111111111111111111", "positions_angstrom": [[3.792, 8.636, 7.469], [7.759, 6.128, 5.736], [9.692, 1.11, 9.214], [6.432, 0.419, 9.893], [10.443, 8.78, 8.719], [1.513, 10.303, 10.705], [2.529, 9.743, 5.54], [4.218, 4.949, 9.666], [0.84, 8.974, 7.343], [9.69, 7.335, 8.838], [9.82, 1.981, 7.872], [0.315, 0.647, 5.852], [0.968, 8.915, 9.976], [5.934, 2.507, 5.446], [5.158, 8.145, 8.21], [4.897, 1.474, 12.425], [7.378, 3.784, 14.309], [3.136, 1.319, 8.846], [4.901, 10.421, 11.858], [5.305, 6.587, 7.828], [7.704, 2.827, 13.033], [7.894, 6.068, 7.347], [9.069, 3.696, 17.288], [7.062, 10.428, 5.4], [4.514, 2.592, 11.259], [6.581, 5.103, 5.288], [7.075, 1.338, 7.598], [5.059, 8.904, 5.163], [7.426, 7.683, 5.327], [5.159, 8.567, 9.784], [7.108, 8.934, 11.59], [6.485, 3.054, 9.419], [7.883, 3.479, 10.12], [0.003, 4.905, 5.875], [1.467, 10.311, 6.625], [2.9, 5.617, 5.669], [6.392, 8.9, 7.468], [5.436, 4.038, 5.753], [2.615, 4.452, 11.598], [7.712, 7.682, 17.438], [8.723, 2.072, 10.088], [0.161, 3.307, 5.722], [8.515, 2.015, 5.549], [8.652, 4.964, 16.354], [1.476, 10.141, 12.264], [0.497, 1.009, 10.181], [2.764, 2.807, 9.387], [7.486, 5.194, 15.172], [6.1, 1.57, 8.833], [7.073, 1.446, 5.979], [10.377, 5.223, 7.474], [4.625, 1.343, 8.177], [3.629, 8.592, 5.833], [8.647, 4.796, 9.468], [6.535, 8.962, 5.829], [9.963, 1.967, 6.252], [4.356, 5.309, 8.093], [8.07, 6.392, 14.253], [9.2, 5.596, 5.154], [3.529, 3.693, 10.544], [2.944, 0.23, 10.034], [5.937, 9.671, 10.813], [9.383, 10.041, 8.834], [1.372, 5.433, 5.201], [4.016, 4.548, 5.082], [2.956, 5.472, 7.294], [5.168, 4.098, 7.368], [2.117, 0.875, 7.698], [7.697, 3.836, 11.689], [3.246, 7.139, 5.261], [9.157, 5.873, 8.327], [6.443, 1.806, 12.85], [4.26, 7.501, 24.918], [0.506, 6.286, 20.563], [0.762, 10.315, 24.873], [6.146, 0.009, 20.815], [4.294, 9.462, 21.205], [0.762, 3.695, 23.383], [4.262, 8.947, 23.396], [0.775, 9.125, 21.317], [6.014, 5.11, 22.902], [2.374, 5.12, 20.783], [5.884, 1.522, 19.469], [6.022, 9.343, 19.127], [4.261, 3.694, 23.385], [0.602, 1.096, 20.611], [2.835, 4.477, 18.889], [6.014, 10.36, 22.912], [0.761, 5.06, 24.858], [7.759, 10.314, 24.873], [7.764, 5.061, 24.858], [2.512, 5.109, 22.902], [3.938, 2.383, 17.309], [4.029, 7.44, 17.563], [2.308, 0.176, 20.85], [7.759, 2.257, 24.914], [8.892, 0.898, 18.976], [7.759, 7.501, 24.917], [9.562, 8.774, 19.359], [6.01, 6.356, 24.488], [7.596, 7.943, 19.314], [4.259, 2.255, 24.916], [0.762, 8.948, 23.398], [9.567, 4.923, 20.742], [7.676, 2.459, 19.492], [2.512, 2.58, 23.101], [9.512, 7.834, 23.107], [7.761, 8.948, 23.397], [9.51, 10.36, 22.917], [6.198, 5.225, 20.76], [6.01, 7.834, 23.105], [2.511, 10.361, 22.914], [9.51, 6.355, 24.488], [9.51, 1.113, 24.497], [2.511, 6.356, 24.488], [8.068, 6.268, 20.403], [0.922, 7.971, 19.564], [0.761, 2.257, 24.913], [9.47, 10.473, 20.689], [6.011, 1.109, 24.495], [3.362, 1.698, 20.257], [2.694, 5.977, 17.462], [2.865, 6.958, 20.11], [7.82, 2.649, 17.368], [0.8, 3.891, 21.267], [7.809, 1.197, 21.161], [7.79, 3.841, 21.235], [9.51, 2.582, 23.103], [4.265, 10.313, 24.87], [2.5, 5.316, 15.705], [4.262, 5.06, 24.859], [1.056, 6.968, 17.828], [5.673, 6.945, 19.958], [2.429, 9.411, 19.224], [4.246, 8.276, 19.362], [9.512, 5.109, 22.901], [6.009, 2.581, 23.102], [7.76, 3.696, 23.384], [2.512, 7.835, 23.106], [4.278, 4.287, 21.165], [4.358, 2.939, 19.09], [2.511, 1.111, 24.496], [7.676, 9.143, 21.199], [0.761, 7.501, 24.917], [6.126, 4.046, 19.186], [4.308, 4.474, 14.264], [2.495, 10.321, 14.343], [2.914, 6.839, 11.651], [9.07, 2.033, 13.174], [9.65, 7.584, 15.884], [6.024, 5.51, 15.755], [3.95, 1.577, 13.708], [0.818, 3.903, 14.72], [9.084, 10.057, 12.964], [0.273, 3.43, 11.619], [6.579, 6.693, 12.369], [10.443, 3.066, 16.757], [5.892, 7.927, 15.838], [8.89, 0.474, 16.651], [5.568, 1.368, 15.941], [1.602, 1.43, 17.654], [9.216, 4.026, 18.933]]}, "structure_after_r2SCAN": {"cell_angstrom": [10.5, 10.5, 30.0], "elements": "O Si Si O Si Si O O O O O O O O Si Si O Si O O Si O Si O O O O O O O O O Si Si Si Si O Si O O O O O O O O O Si Si Si O O Si O Si Si Si O O Si O Si O O O O O O O O Si O O O O Hf O Hf Hf O O Hf O O Hf O O O O O O O O O Hf O O O O Hf Hf O Hf Hf Hf O O Hf O Hf O O Hf Hf Hf O Hf O Hf Hf O Hf O O O O O O O O O O O O Hf O O Hf O O Hf Hf O O O Tl Tl Tl O Tl O O Tl Tl Tl Tl O Tl Tl Tl Tl O", "tags": "001111010100100111101010100001111000001110011111100001000101111000001001212112212111211222221112121212211222212222211212111111122121111222211212111111111111111111", "positions_angstrom": [[3.792, 8.636, 7.469], [7.759, 6.128, 5.736], [9.763, 1.126, 9.231], [6.45, 0.422, 9.891], [10.456, 8.776, 8.724], [1.577, 10.245, 10.663], [2.529, 9.743, 5.54], [4.164, 4.925, 9.655], [0.84, 8.974, 7.343], [9.676, 7.347, 8.831], [9.82, 1.981, 7.872], [0.315, 0.647, 5.852], [1.002, 8.869, 9.969], [5.934, 2.507, 5.446], [5.158, 8.145, 8.21], [4.779, 1.532, 12.45], [7.208, 4.132, 14.234], [3.135, 1.317, 8.836], [4.904, 10.493, 11.858], [5.305, 6.587, 7.828], [7.563, 2.994, 13.125], [7.894, 6.068, 7.347], [8.921, 4.32, 17.022], [7.062, 10.428, 5.4], [4.358, 2.616, 11.281], [6.581, 5.103, 5.288], [7.075, 1.338, 7.598], [5.059, 8.904, 5.163], [7.426, 7.683, 5.327], [5.108, 8.6, 9.771], [6.988, 8.88, 11.56], [6.567, 3.025, 9.471], [7.973, 3.472, 10.165], [0.003, 4.905, 5.875], [1.467, 10.311, 6.625], [2.9, 5.617, 5.669], [6.392, 8.9, 7.468], [5.436, 4.038, 5.753], [2.424, 4.431, 11.54], [7.489, 8.264, 17.161], [8.865, 2.094, 10.173], [0.161, 3.307, 5.722], [8.515, 2.015, 5.549], [8.406, 5.604, 16.144], [1.543, 10.171, 12.228], [0.59, 0.971, 10.146], [2.714, 2.794, 9.344], [7.251, 5.636, 14.921], [6.108, 1.579, 8.836], [7.073, 1.446, 5.979], [10.377, 5.223, 7.474], [4.625, 1.343, 8.177], [3.629, 8.592, 5.833], [8.67, 4.805, 9.481], [6.535, 8.962, 5.829], [9.963, 1.967, 6.252], [4.356, 5.309, 8.093], [7.822, 6.753, 13.905], [9.2, 5.596, 5.154], [3.396, 3.715, 10.513], [3.002, 0.187, 10.0], [5.861, 9.704, 10.784], [9.414, 10.055, 8.872], [1.372, 5.433, 5.201], [4.016, 4.548, 5.082], [2.956, 5.472, 7.294], [5.168, 4.098, 7.368], [2.117, 0.875, 7.698], [7.768, 3.849, 11.727], [3.246, 7.139, 5.261], [9.157, 5.873, 8.327], [6.27, 2.007, 12.931], [4.054, 8.167, 24.621], [0.3, 6.912, 20.22], [0.556, 10.981, 24.576], [5.935, 0.651, 20.515], [4.081, 10.107, 20.908], [0.556, 4.362, 23.086], [4.056, 9.613, 23.099], [0.577, 9.747, 21.013], [5.808, 5.776, 22.605], [2.163, 5.752, 20.47], [5.67, 2.166, 19.173], [5.81, 9.989, 18.832], [4.055, 4.361, 23.089], [0.396, 1.727, 20.355], [2.621, 5.11, 18.572], [5.808, 11.026, 22.615], [0.555, 5.727, 24.561], [7.553, 10.981, 24.576], [7.558, 5.728, 24.562], [2.306, 5.775, 22.606], [3.805, 3.079, 16.946], [3.835, 8.08, 17.275], [2.095, 0.822, 20.534], [7.553, 2.923, 24.617], [8.717, 1.535, 18.704], [7.553, 8.168, 24.62], [9.326, 9.377, 19.075], [5.804, 7.023, 24.191], [7.364, 8.577, 19.036], [4.053, 2.921, 24.62], [0.556, 9.615, 23.102], [9.363, 5.564, 20.45], [7.482, 3.076, 19.192], [2.306, 3.247, 22.804], [9.306, 8.5, 22.81], [7.555, 9.614, 23.1], [9.304, 11.027, 22.62], [6.001, 5.859, 20.46], [5.804, 8.5, 22.808], [2.305, 11.028, 22.617], [9.305, 7.022, 24.192], [9.304, 1.78, 24.2], [2.305, 7.023, 24.191], [7.857, 6.887, 20.076], [0.699, 8.615, 19.25], [0.555, 2.923, 24.616], [9.267, 11.107, 20.391], [5.805, 1.776, 24.198], [3.112, 2.332, 19.848], [2.477, 6.655, 17.174], [2.647, 7.589, 19.788], [7.694, 3.251, 17.089], [0.598, 4.547, 20.976], [7.593, 1.836, 20.87], [7.59, 4.479, 20.942], [9.304, 3.248, 22.806], [4.059, 10.979, 24.573], [2.331, 6.045, 15.398], [4.056, 5.727, 24.562], [0.834, 7.646, 17.487], [5.451, 7.596, 19.717], [2.21, 10.049, 18.909], [4.034, 8.92, 19.077], [9.306, 5.775, 22.604], [5.803, 3.248, 22.805], [7.554, 4.362, 23.087], [2.306, 8.501, 22.809], [4.075, 4.91, 20.864], [4.172, 3.596, 18.762], [2.305, 1.778, 24.199], [7.46, 9.785, 20.909], [0.555, 8.167, 24.62], [5.93, 4.699, 18.882], [4.063, 4.323, 14.596], [2.751, 9.826, 14.247], [2.48, 6.668, 12.006], [8.801, 2.092, 13.513], [9.336, 8.176, 15.646], [5.793, 5.983, 15.481], [3.796, 1.454, 13.717], [0.261, 5.238, 14.373], [8.832, 9.922, 12.812], [0.683, 2.302, 12.599], [6.309, 6.575, 12.018], [10.313, 3.854, 16.396], [5.687, 8.372, 15.501], [8.788, 1.128, 16.243], [5.43, 1.597, 15.89], [1.439, 2.107, 17.062], [9.051, 4.633, 18.664]]}, "run_times": ["melt and quench of 2 cells with the learned potential PET-MAD, 64 runs (162 atoms): 2,665 to 5,609 s each on 4 vCPUs (AMD EPYC, Intel Xeon).", "r²SCAN relaxation, 119 runs (162 atoms): 107 to 829 s each on 16 vCPUs (AMD EPYC, Intel Xeon).", "HSE06 single point, 4 runs (162 atoms): 426 to 900 s each on 16 vCPUs (AMD EPYC, Intel Xeon)."]}